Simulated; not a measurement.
{"material": "amorphous W₅₃Zr₂₈Al₁₄Cu₅", "nominal_atomic_percent": {"Al": 14.0, "Cu": 5.0, "W": 53.0, "Zr": 28.0}, "how_its_cells_were_made": "The learned potential PET-MAD-S 1.6 cooled 6 melts of about 100 atoms (starting temperature 3000 to 3300 K) at 33 to 37 K/ps, with its pressure corrected to DFT's, to 45% of their starting temperature, and then to 300 K in a few ps. VASP, in r²SCAN at one k-point, without spin, then relaxed each glass's atoms and volume at 0 K. So fast a quench leaves more disorder than a real glass has, and the composition may really crystallise or unmix.", "cells": 6, "density": {"method": "The volume that VASP's r²SCAN gave after the learned potential's quench.", "known_error": "Against 31 measured amorphous metals it was 3% high on average, and its root-mean-square error in a change was 9%.", "g_per_cm3": 12.0}, "resistivity": {"method": "Calculated by the Kubo–Greenwood formula, in r²SCAN without spin, by our plane-wave PAW DFT code, at 500 eV on a shifted 3×3×3 mesh. The formula's delta function is broadened to a half-width of 0.1 eV at 1/e of its height. The cells' conductivities are averaged over the axes and then over the cells. The structure is VASP's relaxed one, with no thermal motion, so the temperature enters only by the Fermi function. Spin–orbit coupling, localisation beyond the cell, and a real sample's impurities, voids and surfaces are left out.", "known_error": "It narrowly missed our bar on 93 measured amorphous metals with under 40% of Mn, Fe and Co. It was about 10% low on average, and the root-mean-square error of the logarithm was 26% (32% among films), against 53% for one constant. By a split made afterwards, the 71 that are based on transition metals give 21% against 28%, with 83% of clearly different pairs in the right order, where our bar is 85%. All ten that measure over 300 µΩ cm came out at 0.4 to 0.7 of that. Only one of the 93 held nitrogen, and none was a boride or phosphide of an early transition metal.", "numerical_tests": "In tests on other cells, a 4×4×4 mesh moved seven resistivities by −2 to +7%. In PBEsol, 200 atoms moved three glasses' by about 1%, and raised a better conductor's by 19%. Our own sum on VASP's matrix elements agreed within 3% in three cells, in r²SCAN and PBEsol.", "cautions": ["Some of these results are doubtful; see the notes after them."], "at_300_k_microohm_cm": 168.0, "its_standard_error_over_the_cells": 3.0, "by_cell_microohm_cm": {"1": 164.0, "2": 167.0, "3": 166.0, "4": 177.0, "5": 174.0, "6": 160.0}, "at_other_broadenings_microohm_cm": {"0.05 eV": 174.0, "0.2 eV": 164.0, "0.4 eV": 158.0}, "notes_on_the_results": {"cautions": ["In cell 2, the program found no broadening at which the conductivity is level at 300 K.", "Among the checked alloys that were calculated at 100 to 200 µΩ cm, one constant did as well as this method (22%), so a small difference from another such alloy may not be real."]}}, "thermal_conductivity": {"method": "The electrons' part is from the same Kubo–Greenwood sums, in r²SCAN without spin, by our plane-wave PAW DFT code. The vibrations' part is by the harmonic theory of Allen and Feldman, in r²SCAN without spin, by our plane-wave PAW DFT code. That relaxed the atoms of cells 1 and 2 again, and found the force constants by perturbation theory, at 500 eV and Γ with the levels smeared by 0.2 eV. They were interpolated to 4×4×4 wavevectors, and the theory's delta function was given a standard deviation of 0.46 to 0.51 meV. The structure is frozen at every temperature. Anharmonicity and the long free paths of sound waves are left out.", "known_error": "It failed our check on 17 totals from laboratories, with a root-mean-square error of the logarithm of 44%, against 42% for a guess from one resistivity for all. Without one paper's three Fe–Sn films, whose values are indirect, those are 27 and 39%. By a split made afterwards, the seven non-magnetic ones, all bulk glasses of Zr or Pd, give 9 and 15%, but are too few to judge by. The electrons' part has the resistivity's error. In five non-magnetic glasses the vibrations' part was 0.4 to 0.8 of what the measured total leaves after the Wiedemann–Franz law. Only room temperature was compared.", "total_at_300_k_w_per_m_k": 4.87, "electrons_part_at_300_k_w_per_m_k": 4.4, "their_lorenz_number_v2_per_k2": 2.46e-08, "vibrations_part_at_300_k_w_per_m_k": 0.47, "total_by_temperature_w_per_m_k": {"100 K": 1.84, "150 K": 2.62, "200 K": 3.38, "250 K": 4.12, "300 K": 4.87, "400 K": 6.37, "500 K": 7.89, "600 K": 9.44}}, "thermopower": {"method": "The same Kubo–Greenwood sums, in r²SCAN without spin, by our plane-wave PAW DFT code.", "known_error": "It isn't converged in the mesh or the broadening, and halving or doubling that flipped its sign in about a third of 270 alloys. In three papers' nine glasses, eight of them based on Ca or Ga, its sign was right, and its root-mean-square error was 4 µV/K, against 6 for guessing zero. It didn't follow their changes with composition.", "at_300_k_microvolt_per_k": 1.8, "its_standard_error_over_the_cells": 1.0, "at_other_broadenings_microvolt_per_k": {"0.05 eV": 1.7, "0.2 eV": 1.7}}, "density_of_states": {"method": "Our sums over the same levels, in r²SCAN without spin, by our plane-wave PAW DFT code, each broadened by exp(−x²/s²) with s = 0.15 eV, and counting both spins.", "known_error": "It wasn't checked against measurements. A measured Sommerfeld coefficient is larger than the bare one, by the electrons' coupling to vibrations and spins.", "at_the_fermi_level_per_ev_and_atom": 0.71, "bare_sommerfeld_coefficient_mj_per_k2_and_mole_of_atoms": 1.7, "by_depth_below_the_fermi_level_per_ev_and_atom": {"0.5 eV": 0.87, "1 eV": 0.99, "1.5 eV": 1.07, "2 eV": 1.12, "2.5 eV": 1.08, "3 eV": 0.92, "3.5 eV": 0.96, "4 eV": 0.96, "4.5 eV": 0.67, "5 eV": 0.46, "5.5 eV": 0.29, "6 eV": 0.2, "6.5 eV": 0.18, "7 eV": 0.13, "7.5 eV": 0.11, "8 eV": 0.09}}, "thermodynamics": {"method": "Our harmonic sums over the modes of cells 1 and 2, in r²SCAN without spin, by our plane-wave PAW DFT code, at constant volume and with no part for electrons or spins.", "known_error": "They weren't checked against measurements. They leave out anharmonicity, expansion, the glass transition and the configurational entropy.", "heat_capacity_j_per_g_k": {"100 K": 0.127, "150 K": 0.156, "200 K": 0.169, "250 K": 0.177, "300 K": 0.181, "400 K": 0.186, "500 K": 0.188, "600 K": 0.189}, "vibrational_entropy_at_300_k_j_per_k_and_mole_of_atoms": 35.7, "zero_point_energy_mev_per_atom": 29.6}, "run_times": ["r²SCAN ground state and Kubo–Greenwood sums in our DFT code, 6 runs (96 to 104 atoms): 264 to 365 s each on 16 vCPUs (AMD EPYC).", "r²SCAN relaxation, perturbation theory and Allen–Feldman sums in our DFT code, 2 runs (96 to 104 atoms): 843 to 3,503 s each on 16 vCPUs (AMD EPYC)."]}